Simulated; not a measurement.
{"formula": "Sb", "space_group": "R-3m", "property": "relaxed structure and ground state", "method": {"name": "revTPSS", "program": "VASP 6.6.1", "in_general": "The crystal is relaxed with density functional theory in VASP, a plane-wave PAW code, using revTPSS, a meta-GGA functional, with spin. DFT starts from a learned potential's guess (PET-MAD or PET-OMat) where that lies near the starting structure, and from the starting structure too where the guess goes far. A few collinear magnetic orders are tried wherever a moment survives, and the relaxation keeps the starting symmetry unless such an order lowers it. All this is at 0 K, for perfectly ordered crystals, without zero-point energy, spin–orbit coupling, a Hubbard U or long-range dispersion forces. VASP gives the energies, forces and stresses, and our own optimiser moves the atoms and the cell, with the stress corrected for the finite cutoff."}, "structure": {"cell": {"a": 4.325, "c": 11.227}, "sites": [["Sb", "6c", 0, 0, 0.2343]], "relaxed_in": "revTPSS", "starting_structure": "a measured one from the Crystallography Open Database", "before_relaxation": {"space_group": "R-3m", "cell": {"a": 4.308, "c": 11.274}, "sites": [["Sb", "6c", 0, 0, 0.2335]]}}, "values": {"volume_Å3_per_atom": 30.31, "density_g_per_cm3": 6.67, "formation_energy_eV_per_atom": 0.0, "band_gap_eV": 0.0, "magnetic_order": "none"}, "measured": ["Measured at 299 K: a = 4.308 Å and c = 11.274 Å (Schiferl and Barrett, Journal of Applied Crystallography, 1969; COD 9009655). The relaxed volume is 0.4% larger. In the measured cell, the relaxed fractional coordinates put every atom within 0.01 Å of its measured place."], "notes_on_the_results": {"notes": ["Relaxed Sb: space group R-3m, 2 atoms in the primitive cell, 30.31 Å³ per atom, 6.67 g/cm³", "Neighbours: Sb has 6 Sb (3 at 2.92 and 3 at 3.34 Å) [octahedron, uneven bonds, angles 81 to 95°].", "The strongest bonds, judged by their lengths, form a three-dimensional network, which would be layers without the Sb–Sb bonds of 3.34 Å or more.", "Formation energy: 0.000 eV per atom, from rhombohedral Sb (space group R-3m).", "Magnetism: no moments survive from a start with parallel spins.", "Band gap (revTPSS): none, as the valence and conduction bands overlap, by at least 0.41 eV. The density of states at the Fermi level, averaged over about 0.1 eV, is 0.07 per eV per atom."]}, "run_times": {"this_calculation": ["VASP, revTPSS single point, 2 runs (2 atoms): 71 s (108 k-points, spin-polarised, light settings) and 90 s (800 k-points) on 4 vCPUs (AMD EPYC).", "The learned potential PET-OMat, finite-difference Hessian to precondition DFT's relaxation, 2 runs (2 atoms): 10 to 13 s each on 4 vCPUs.", "VASP, revTPSS relaxation (2 atoms, 162 k-points, 4 steps): 2.2 min on 4 vCPUs (AMD EPYC).", "VASP, revTPSS relaxation (2 atoms, 12×12×12 k-mesh, 4 steps): 4.2 min on 16 vCPUs (AMD EPYC).", "VASP, revTPSS single point with band energies (2 atoms, 9×9×9 k-mesh, bands at 936 k-points): 18 min on 4 vCPUs (AMD EPYC).", "Together these used 2.6 vCPU-hours."]}}